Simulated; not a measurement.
{"formula": "Ba(ClO4)2·3H2O", "space_group": "P6_3/m", "property": "a calculation that gave no result", "of": {"calculation": "Bader's analysis"}, "method": {"name": "Bader's analysis, for the crystal as relaxed in r²SCAN", "program": "dft"}, "notes": ["The remaining notes are on the crystal's structure and ground state.", "The gap in r²SCAN is typically 20 to 30% too narrow, by our tests."], "structure": {"cell": {"a": 7.257, "c": 9.651}, "sites": [["Ba", "2b", 0, 0, 0], ["H", "6h", 0.0427, 0.3108, 0.25], ["H", "6h", 0.3991, 0.2004, 0.25], ["Cl", "4f", "1/3", "2/3", 0.0329], ["O", "4f", "1/3", "2/3", 0.6167], ["O", "6h", 0.2541, 0.0831, 0.25], ["O", "12i", 0.1762, 0.718, 0.0833]], "relaxed_in": "r²SCAN", "starting_structure": "a measured one from the Crystallography Open Database"}, "ground_state": {"method": "r²SCAN", "program": "dft", "energy_above_hull_meV_per_atom": 47, "magnetic_order": "none"}, "notes_on_the_results": {"notes": ["The DFT code has no result, since this run didn't finish."]}, "run_times": {"this_calculation": ["r²SCAN single point with Bader charges, stopped by an error, 3 runs (40 atoms, 100 k-points): 95 s to 2.2 min each on 16 vCPUs (AMD EPYC), summing to 5.7 min."]}}